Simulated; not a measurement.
{"series": "interstitial H in a stack of amorphous HfO₂ on amorphous In₂O₃, by its depth at interface 2, amorphous In₂O₃ over amorphous HfO₂", "what_changes": "its depth, and with it the local bonds and strain, and the potential of any built-in field, which in a glass is an accident of this small cell", "about": "These values are gathered from the members' own records, and the series may have further members that aren't given here. A pair of members is compared in the methods that have both. The methods disagree on it if two put it in opposite orders, each by more than any stated margin, and it's otherwise too close to tell if one is within that margin. Signs are counted likewise. A percentage is null where the mean size is within the margin. Agreement between methods doesn't show that they're right.", "quantities": [{"quantity": "the formation energy of charge +1, in eV, with atoms exchanged with their elements and the Fermi level at the valence edge of amorphous In₂O₃", "methods_and_checks": ["Plane-wave PAW DFT, with waves that fade out about a cutoff of 510 eV and end at 561, the one k-point (¼, ¼, ¼) and 0.01 eV of Gaussian smearing. The meta-GGA r²SCAN and the screened hybrid HSE06 each relaxed all the atoms, at a fixed lattice. Each cell is a periodic stack of 200 to 350 atoms or so, and a charge's images are corrected for in a model of layered dielectrics. Each charge has the lowest form that a search found near that site with the charge kept at the defect. Where a level lies outside the stack's gap, one of its charges is only metastable, and may lie several eV over a form that gives its carrier to the bands. A layer's band edges are calculated apart, in the same functional on a k-mesh, and lined up by the potential at its inner atoms. They are the bulk material's, and lack a thin layer's confinement, though a monolayer's are those of the lone sheet. A crystal's have r²SCAN's shift from spin–orbit coupling, which nothing else has, and a glass's lie in the tails of its bands. Against 10 measured levels of dangling bonds at Si and SiC under SiO₂, HSE06 was 0.58 eV off on average (28% of the gap). That failed our check, as it did no better between like cases than predicting no change. On Si its +1/0 levels were on average 0.31 eV too low (28%), and its 0/−1 levels 0.13 eV too high (12%). On SiC those of a C adatom over a second-layer C, which may not be the measured centre, were 2.01 eV too high (62%). Against 46 measured levels of main-group defects in bulk crystals, placed in the middle of such stacks' channels, HSE06 gave a value for 43, and was 0.13 eV off on average (7% of the gap). That missed our marks, but beat predicting no change between like cases. Against 24 measured levels of transition metals placed likewise, HSE06 was 0.18 eV off on average (13% of the gap). That passed our check. Against 9 measured levels in insulators, which are less surely assigned, HSE06 gave a value for 7, and was 0.54 eV off on average (8% of the insulator's calculated gap), mostly too low. That missed our marks, but beat predicting no change between like cases. Against 36 measured valence offsets at insulators, HSE06 was 0.73 eV off on average (36% of their size), mostly too low. That missed our marks, but beat predicting no change between like cases. HSE06's isotropic hyperfine couplings were a median of 22% from 9 measured ones. That missed our marks, but beat predicting no change between like cases."], "members": [{"member": "5.8 Å into the amorphous HfO₂ from interface 1, amorphous In₂O₃ under amorphous HfO₂ (started beside O187)", "HSE06": -3.11, "HISS": -3.8, "r²SCAN": -2.26}, {"member": "3.0 Å into the amorphous HfO₂ from interface 2, amorphous In₂O₃ over amorphous HfO₂ (started beside O192)", "note": "In charge −1 the atoms ended in different forms in HSE06 and r²SCAN, so part of their difference is one of structure. In a cell of twice the area, charge −1 relaxed to other bonds, which is part of its change there.", "HSE06": -2.73, "HISS": -3.26, "r²SCAN": -1.97}, {"member": "0.9 Å into the amorphous HfO₂ from interface 2, amorphous In₂O₃ over amorphous HfO₂ (started beside O81)", "note": "In HSE06's charge +1 the atoms that have moved or rebonded reach nearly or right across the cell, so that form may need its own periodic images. ", "HSE06": -3.58, "HISS": -4.14, "r²SCAN": -2.71}, {"member": "1.0 Å into the amorphous In₂O₃ from interface 2, amorphous In₂O₃ over amorphous HfO₂ (started beside O182)", "HSE06": -2.85, "HISS": -3.43, "r²SCAN": -2.01}, {"member": "1.7 Å into the amorphous In₂O₃ from interface 2, amorphous In₂O₃ over amorphous HfO₂ (started beside O63)", "HSE06": -3.76, "HISS": -4.37, "r²SCAN": -2.93}, {"member": "1.7 Å into the amorphous In₂O₃ from interface 2, amorphous In₂O₃ over amorphous HfO₂ (started beside O189)", "HSE06": -3.76, "HISS": -4.37, "r²SCAN": -2.93}, {"member": "2.1 Å into the amorphous In₂O₃ from interface 2, amorphous In₂O₃ over amorphous HfO₂ (started beside O53)", "note": "In charge −1 the atoms ended in different forms in HSE06 and r²SCAN, so part of their difference is one of structure. In HSE06's charge −1 the stack has rebonded well beyond the defect, and an atom over 5 Å away has moved by over 1 Å. Its energy and levels include that rearrangement. A cell of twice the area moves HSE06's energy of charge −1 by +0.18 eV, so the values aren't converged to better than that. In a cell of twice the area, charge −1 relaxed to other bonds, which is part of its change there.", "HSE06": -3.36, "HISS": -3.95, "r²SCAN": -2.56}, {"member": "6.3 Å into the amorphous In₂O₃ from interface 1, amorphous In₂O₃ under amorphous HfO₂ (started beside O194)", "note": "A cell of twice the area moves HSE06's energy of charge 0 by -0.19 eV, so the values aren't converged to better than that. In a cell of twice the area, charge 0 relaxed to other bonds, which is part of its change there.", "HSE06": -3.47, "HISS": -4.06, "r²SCAN": -2.66}], "agreement": {"margin": 0.05, "all methods": {"on_each_member's_sign": {"agree": 8, "disagree": 0}, "on_each_pair's_order": {"agree": 25, "disagree": 0, "too_close_to_tell": 3}}, "HISS against HSE06": {"on_each_member's_sign": {"agree": 8, "disagree": 0}, "on_each_pair's_order": {"agree": 27, "disagree": 0, "too_close_to_tell": 1}, "mean_difference": -0.595, "mean_absolute_difference_as_percent_of_the_mean_size": 17.9, "mean_absolute_difference_in_changes_between_members_as_percent_of_their_mean_size": 11.0}, "r²SCAN against HSE06": {"on_each_member's_sign": {"agree": 8, "disagree": 0}, "on_each_pair's_order": {"agree": 25, "disagree": 0, "too_close_to_tell": 3}, "mean_difference": 0.824, "mean_absolute_difference_as_percent_of_the_mean_size": 24.8, "mean_absolute_difference_in_changes_between_members_as_percent_of_their_mean_size": 8.4}}}, {"quantity": "the level +1/0, in eV over the valence edge of amorphous In₂O₃", "methods_and_checks": ["Plane-wave PAW DFT, with waves that fade out about a cutoff of 510 eV and end at 561, the one k-point (¼, ¼, ¼) and 0.01 eV of Gaussian smearing. The meta-GGA r²SCAN and the screened hybrid HSE06 each relaxed all the atoms, at a fixed lattice. Each cell is a periodic stack of 200 to 350 atoms or so, and a charge's images are corrected for in a model of layered dielectrics. Each charge has the lowest form that a search found near that site with the charge kept at the defect. Where a level lies outside the stack's gap, one of its charges is only metastable, and may lie several eV over a form that gives its carrier to the bands. A layer's band edges are calculated apart, in the same functional on a k-mesh, and lined up by the potential at its inner atoms. They are the bulk material's, and lack a thin layer's confinement, though a monolayer's are those of the lone sheet. A crystal's have r²SCAN's shift from spin–orbit coupling, which nothing else has, and a glass's lie in the tails of its bands. Against 10 measured levels of dangling bonds at Si and SiC under SiO₂, HSE06 was 0.58 eV off on average (28% of the gap). That failed our check, as it did no better between like cases than predicting no change. On Si its +1/0 levels were on average 0.31 eV too low (28%), and its 0/−1 levels 0.13 eV too high (12%). On SiC those of a C adatom over a second-layer C, which may not be the measured centre, were 2.01 eV too high (62%). Against 46 measured levels of main-group defects in bulk crystals, placed in the middle of such stacks' channels, HSE06 gave a value for 43, and was 0.13 eV off on average (7% of the gap). That missed our marks, but beat predicting no change between like cases. Against 24 measured levels of transition metals placed likewise, HSE06 was 0.18 eV off on average (13% of the gap). That passed our check. Against 9 measured levels in insulators, which are less surely assigned, HSE06 gave a value for 7, and was 0.54 eV off on average (8% of the insulator's calculated gap), mostly too low. That missed our marks, but beat predicting no change between like cases. Against 36 measured valence offsets at insulators, HSE06 was 0.73 eV off on average (36% of their size), mostly too low. That missed our marks, but beat predicting no change between like cases. HSE06's isotropic hyperfine couplings were a median of 22% from 9 measured ones. That missed our marks, but beat predicting no change between like cases."], "members": [{"member": "in charge +1, 5.8 Å into the amorphous HfO₂ from interface 1, amorphous In₂O₃ under amorphous HfO₂; in charge 0, 5.4 Å into the amorphous HfO₂ from interface 2, amorphous In₂O₃ over amorphous HfO₂ (started beside O187)", "note": "In HSE06 these two charges are never the lowest together.", "HSE06": 5.58, "HISS": 6.34, "TASK": 4.98, "r²SCAN": 4.59}, {"member": "in charge +1, 1.0 Å into the amorphous In₂O₃ from interface 2, amorphous In₂O₃ over amorphous HfO₂; in charge 0, 0.5 Å into the amorphous HfO₂ from interface 2, amorphous In₂O₃ over amorphous HfO₂ (started beside O182)", "note": "In HSE06 these two charges are never the lowest together.", "HSE06": 5.43, "HISS": 6.1, "TASK": 4.99, "r²SCAN": 4.47}, {"member": "in charge +1, 6.3 Å into the amorphous In₂O₃ from interface 1, amorphous In₂O₃ under amorphous HfO₂; in charge 0, 6.8 Å into the amorphous In₂O₃ from interface 2, amorphous In₂O₃ over amorphous HfO₂ (started beside O194)", "note": "In HSE06 these two charges are never the lowest together. A cell of twice the area moves HSE06's energy of charge 0 by -0.19 eV, so the values aren't converged to better than that. In a cell of twice the area, charge 0 relaxed to other bonds, which is part of its change there.", "HSE06": 5.95, "HISS": 6.49, "TASK": 5.72, "r²SCAN": 5.09}], "agreement": {"margin": 0.05, "HISS against HSE06": {"on_each_member's_sign": {"agree": 3, "disagree": 0}, "on_each_pair's_order": {"agree": 3, "disagree": 0}, "mean_difference": 0.657, "mean_absolute_difference_as_percent_of_the_mean_size": 11.6, "mean_absolute_difference_in_changes_between_members_as_percent_of_their_mean_size": 42.3}, "TASK against HSE06": {"on_each_member's_sign": {"agree": 3, "disagree": 0}, "on_each_pair's_order": {"agree": 2, "disagree": 0, "too_close_to_tell": 1}, "mean_difference": -0.423, "mean_absolute_difference_as_percent_of_the_mean_size": 7.5, "mean_absolute_difference_in_changes_between_members_as_percent_of_their_mean_size": 71.2}, "r²SCAN against HSE06": {"on_each_member's_sign": {"agree": 3, "disagree": 0}, "on_each_pair's_order": {"agree": 3, "disagree": 0}, "mean_difference": -0.937, "mean_absolute_difference_as_percent_of_the_mean_size": 16.6, "mean_absolute_difference_in_changes_between_members_as_percent_of_their_mean_size": 25.0}}}, {"quantity": "the level +1/−1, in eV over the valence edge of amorphous In₂O₃", "methods_and_checks": ["Plane-wave PAW DFT, with waves that fade out about a cutoff of 510 eV and end at 561, the one k-point (¼, ¼, ¼) and 0.01 eV of Gaussian smearing. The meta-GGA r²SCAN and the screened hybrid HSE06 each relaxed all the atoms, at a fixed lattice. Each cell is a periodic stack of 200 to 350 atoms or so, and a charge's images are corrected for in a model of layered dielectrics. Each charge has the lowest form that a search found near that site with the charge kept at the defect. Where a level lies outside the stack's gap, one of its charges is only metastable, and may lie several eV over a form that gives its carrier to the bands. A layer's band edges are calculated apart, in the same functional on a k-mesh, and lined up by the potential at its inner atoms. They are the bulk material's, and lack a thin layer's confinement, though a monolayer's are those of the lone sheet. A crystal's have r²SCAN's shift from spin–orbit coupling, which nothing else has, and a glass's lie in the tails of its bands. Against 10 measured levels of dangling bonds at Si and SiC under SiO₂, HSE06 was 0.58 eV off on average (28% of the gap). That failed our check, as it did no better between like cases than predicting no change. On Si its +1/0 levels were on average 0.31 eV too low (28%), and its 0/−1 levels 0.13 eV too high (12%). On SiC those of a C adatom over a second-layer C, which may not be the measured centre, were 2.01 eV too high (62%). Against 46 measured levels of main-group defects in bulk crystals, placed in the middle of such stacks' channels, HSE06 gave a value for 43, and was 0.13 eV off on average (7% of the gap). That missed our marks, but beat predicting no change between like cases. Against 24 measured levels of transition metals placed likewise, HSE06 was 0.18 eV off on average (13% of the gap). That passed our check. Against 9 measured levels in insulators, which are less surely assigned, HSE06 gave a value for 7, and was 0.54 eV off on average (8% of the insulator's calculated gap), mostly too low. That missed our marks, but beat predicting no change between like cases. Against 36 measured valence offsets at insulators, HSE06 was 0.73 eV off on average (36% of their size), mostly too low. That missed our marks, but beat predicting no change between like cases. HSE06's isotropic hyperfine couplings were a median of 22% from 9 measured ones. That missed our marks, but beat predicting no change between like cases."], "members": [{"member": "in charge +1, 5.8 Å into the amorphous HfO₂ from interface 1, amorphous In₂O₃ under amorphous HfO₂; in charge −1, 5.3 Å into the amorphous HfO₂ from interface 2, amorphous In₂O₃ over amorphous HfO₂ (started beside O187)", "HSE06": 3.45, "HISS": 3.98, "TASK": 2.92, "r²SCAN": 2.68}, {"member": "in charge +1, 3.0 Å into the amorphous HfO₂ from interface 2, amorphous In₂O₃ over amorphous HfO₂; in charge −1, 3.2 Å into the amorphous HfO₂ from interface 2, amorphous In₂O₃ over amorphous HfO₂ (started beside O192)", "note": "In charge −1 the atoms ended in different forms in HSE06 and r²SCAN, so part of their difference is one of structure. In a cell of twice the area, charge −1 relaxed to other bonds, which is part of its change there.", "HSE06": 3.42, "HISS": 3.89, "TASK": 3.02, "r²SCAN": 2.71}, {"member": "in charge +1, 0.9 Å into the amorphous HfO₂ from interface 2, amorphous In₂O₃ over amorphous HfO₂; in charge −1, 0.6 Å into the amorphous HfO₂ from interface 2, amorphous In₂O₃ over amorphous HfO₂ (started beside O81)", "note": "In HSE06's charge +1 the atoms that have moved or rebonded reach nearly or right across the cell, so that form may need its own periodic images. ", "HSE06": 3.92, "HISS": 4.53, "TASK": 3.23, "r²SCAN": 3.06}, {"member": "in charge +1, 1.0 Å into the amorphous In₂O₃ from interface 2, amorphous In₂O₃ over amorphous HfO₂; in charge −1, 1.8 Å into the amorphous In₂O₃ from interface 2, amorphous In₂O₃ over amorphous HfO₂ (started beside O182)", "HSE06": 3.44, "HISS": 4.0, "TASK": 2.89, "r²SCAN": 2.62}, {"member": "in charge +1, 1.7 Å into the amorphous In₂O₃ from interface 2, amorphous In₂O₃ over amorphous HfO₂; in charge −1, 1.8 Å into the amorphous In₂O₃ from interface 2, amorphous In₂O₃ over amorphous HfO₂ (started beside O63)", "HSE06": 3.88, "HISS": 4.45, "TASK": 3.35, "r²SCAN": 3.06}, {"member": "in charge +1, 1.7 Å into the amorphous In₂O₃ from interface 2, amorphous In₂O₃ over amorphous HfO₂; in charge −1, 2.4 Å into the amorphous In₂O₃ from interface 2, amorphous In₂O₃ over amorphous HfO₂ (started beside O189)", "HSE06": 3.81, "HISS": 4.41, "TASK": 3.16, "r²SCAN": 2.97}, {"member": "in charge +1, 2.1 Å into the amorphous In₂O₃ from interface 2, amorphous In₂O₃ over amorphous HfO₂; in charge −1, 4.5 Å into the amorphous In₂O₃ from interface 2, amorphous In₂O₃ over amorphous HfO₂ (started beside O53)", "note": "In charge −1 the atoms ended in different forms in HSE06 and r²SCAN, so part of their difference is one of structure. In HSE06's charge −1 the stack has rebonded well beyond the defect, and an atom over 5 Å away has moved by over 1 Å. Its energy and levels include that rearrangement. A cell of twice the area moves HSE06's energy of charge −1 by +0.18 eV, so the values aren't converged to better than that. In a cell of twice the area, charge −1 relaxed to other bonds, which is part of its change there.", "HSE06": 3.7, "HISS": 4.2, "TASK": 3.33, "r²SCAN": 2.91}, {"member": "in charge +1, 6.3 Å into the amorphous In₂O₃ from interface 1, amorphous In₂O₃ under amorphous HfO₂; in charge −1, 5.8 Å into the amorphous In₂O₃ from interface 2, amorphous In₂O₃ over amorphous HfO₂ (started beside O194)", "note": "A cell of twice the area moves HSE06's energy of charge 0 by -0.19 eV, so the values aren't converged to better than that. In a cell of twice the area, charge 0 relaxed to other bonds, which is part of its change there.", "HSE06": 3.86, "HISS": 4.46, "TASK": 3.25, "r²SCAN": 3.06}], "agreement": {"margin": 0.05, "HISS against HSE06": {"on_each_member's_sign": {"agree": 8, "disagree": 0}, "on_each_pair's_order": {"agree": 21, "disagree": 0, "too_close_to_tell": 7}, "mean_difference": 0.555, "mean_absolute_difference_as_percent_of_the_mean_size": 15.1, "mean_absolute_difference_in_changes_between_members_as_percent_of_their_mean_size": 24.1}, "TASK against HSE06": {"on_each_member's_sign": {"agree": 8, "disagree": 0}, "on_each_pair's_order": {"agree": 17, "disagree": 3, "too_close_to_tell": 8}, "mean_difference": -0.541, "mean_absolute_difference_as_percent_of_the_mean_size": 14.7, "mean_absolute_difference_in_changes_between_members_as_percent_of_their_mean_size": 53.3}, "r²SCAN against HSE06": {"on_each_member's_sign": {"agree": 8, "disagree": 0}, "on_each_pair's_order": {"agree": 21, "disagree": 0, "too_close_to_tell": 7}, "mean_difference": -0.801, "mean_absolute_difference_as_percent_of_the_mean_size": 21.7, "mean_absolute_difference_in_changes_between_members_as_percent_of_their_mean_size": 21.4}}}, {"quantity": "the formation energy of charge 0, in eV, with atoms exchanged with their elements", "methods_and_checks": ["Plane-wave PAW DFT, with waves that fade out about a cutoff of 510 eV and end at 561, the one k-point (¼, ¼, ¼) and 0.01 eV of Gaussian smearing. The meta-GGA r²SCAN and the screened hybrid HSE06 each relaxed all the atoms, at a fixed lattice. Each cell is a periodic stack of 200 to 350 atoms or so, and a charge's images are corrected for in a model of layered dielectrics. Each charge has the lowest form that a search found near that site with the charge kept at the defect. Where a level lies outside the stack's gap, one of its charges is only metastable, and may lie several eV over a form that gives its carrier to the bands. A layer's band edges are calculated apart, in the same functional on a k-mesh, and lined up by the potential at its inner atoms. They are the bulk material's, and lack a thin layer's confinement, though a monolayer's are those of the lone sheet. A crystal's have r²SCAN's shift from spin–orbit coupling, which nothing else has, and a glass's lie in the tails of its bands. Against 10 measured levels of dangling bonds at Si and SiC under SiO₂, HSE06 was 0.58 eV off on average (28% of the gap). That failed our check, as it did no better between like cases than predicting no change. On Si its +1/0 levels were on average 0.31 eV too low (28%), and its 0/−1 levels 0.13 eV too high (12%). On SiC those of a C adatom over a second-layer C, which may not be the measured centre, were 2.01 eV too high (62%). Against 46 measured levels of main-group defects in bulk crystals, placed in the middle of such stacks' channels, HSE06 gave a value for 43, and was 0.13 eV off on average (7% of the gap). That missed our marks, but beat predicting no change between like cases. Against 24 measured levels of transition metals placed likewise, HSE06 was 0.18 eV off on average (13% of the gap). That passed our check. Against 9 measured levels in insulators, which are less surely assigned, HSE06 gave a value for 7, and was 0.54 eV off on average (8% of the insulator's calculated gap), mostly too low. That missed our marks, but beat predicting no change between like cases. Against 36 measured valence offsets at insulators, HSE06 was 0.73 eV off on average (36% of their size), mostly too low. That missed our marks, but beat predicting no change between like cases. HSE06's isotropic hyperfine couplings were a median of 22% from 9 measured ones. That missed our marks, but beat predicting no change between like cases."], "members": [{"member": "5.4 Å into the amorphous HfO₂ from interface 2, amorphous In₂O₃ over amorphous HfO₂ (started beside O187)", "HSE06": 2.47, "HISS": 2.55, "r²SCAN": 2.34}, {"member": "0.5 Å into the amorphous HfO₂ from interface 2, amorphous In₂O₃ over amorphous HfO₂ (started beside O182)", "HSE06": 2.59, "HISS": 2.67, "r²SCAN": 2.47}, {"member": "6.8 Å into the amorphous In₂O₃ from interface 2, amorphous In₂O₃ over amorphous HfO₂ (started beside O194)", "note": "A cell of twice the area moves HSE06's energy of charge 0 by -0.19 eV, so the values aren't converged to better than that. In a cell of twice the area, charge 0 relaxed to other bonds, which is part of its change there.", "HSE06": 2.48, "HISS": 2.43, "r²SCAN": 2.43}], "agreement": {"margin": 0.05, "all methods": {"on_each_member's_sign": {"agree": 3, "disagree": 0}, "on_each_pair's_order": {"agree": 1, "disagree": 1, "too_close_to_tell": 1}}, "HISS against HSE06": {"on_each_member's_sign": {"agree": 3, "disagree": 0}, "on_each_pair's_order": {"agree": 2, "disagree": 0, "too_close_to_tell": 1}, "mean_difference": 0.0367, "mean_absolute_difference_as_percent_of_the_mean_size": 2.8, "mean_absolute_difference_in_changes_between_members_as_percent_of_their_mean_size": 108.3}, "r²SCAN against HSE06": {"on_each_member's_sign": {"agree": 3, "disagree": 0}, "on_each_pair's_order": {"agree": 1, "disagree": 0, "too_close_to_tell": 2}, "mean_difference": -0.1, "mean_absolute_difference_as_percent_of_the_mean_size": 4.0, "mean_absolute_difference_in_changes_between_members_as_percent_of_their_mean_size": 66.7}}}, {"quantity": "the level 0/−1, in eV over the valence edge of amorphous In₂O₃", "methods_and_checks": ["Plane-wave PAW DFT, with waves that fade out about a cutoff of 510 eV and end at 561, the one k-point (¼, ¼, ¼) and 0.01 eV of Gaussian smearing. The meta-GGA r²SCAN and the screened hybrid HSE06 each relaxed all the atoms, at a fixed lattice. Each cell is a periodic stack of 200 to 350 atoms or so, and a charge's images are corrected for in a model of layered dielectrics. Each charge has the lowest form that a search found near that site with the charge kept at the defect. Where a level lies outside the stack's gap, one of its charges is only metastable, and may lie several eV over a form that gives its carrier to the bands. A layer's band edges are calculated apart, in the same functional on a k-mesh, and lined up by the potential at its inner atoms. They are the bulk material's, and lack a thin layer's confinement, though a monolayer's are those of the lone sheet. A crystal's have r²SCAN's shift from spin–orbit coupling, which nothing else has, and a glass's lie in the tails of its bands. Against 10 measured levels of dangling bonds at Si and SiC under SiO₂, HSE06 was 0.58 eV off on average (28% of the gap). That failed our check, as it did no better between like cases than predicting no change. On Si its +1/0 levels were on average 0.31 eV too low (28%), and its 0/−1 levels 0.13 eV too high (12%). On SiC those of a C adatom over a second-layer C, which may not be the measured centre, were 2.01 eV too high (62%). Against 46 measured levels of main-group defects in bulk crystals, placed in the middle of such stacks' channels, HSE06 gave a value for 43, and was 0.13 eV off on average (7% of the gap). That missed our marks, but beat predicting no change between like cases. Against 24 measured levels of transition metals placed likewise, HSE06 was 0.18 eV off on average (13% of the gap). That passed our check. Against 9 measured levels in insulators, which are less surely assigned, HSE06 gave a value for 7, and was 0.54 eV off on average (8% of the insulator's calculated gap), mostly too low. That missed our marks, but beat predicting no change between like cases. Against 36 measured valence offsets at insulators, HSE06 was 0.73 eV off on average (36% of their size), mostly too low. That missed our marks, but beat predicting no change between like cases. HSE06's isotropic hyperfine couplings were a median of 22% from 9 measured ones. That missed our marks, but beat predicting no change between like cases."], "members": [{"member": "in charge 0, 5.4 Å into the amorphous HfO₂ from interface 2, amorphous In₂O₃ over amorphous HfO₂; in charge −1, 5.3 Å into the amorphous HfO₂ from interface 2, amorphous In₂O₃ over amorphous HfO₂ (started beside O187)", "note": "In HSE06 these two charges are never the lowest together.", "HSE06": 1.31, "HISS": 1.61, "TASK": 0.86, "r²SCAN": 0.76}, {"member": "in charge 0, 0.5 Å into the amorphous HfO₂ from interface 2, amorphous In₂O₃ over amorphous HfO₂; in charge −1, 1.8 Å into the amorphous In₂O₃ from interface 2, amorphous In₂O₃ over amorphous HfO₂ (started beside O182)", "note": "In HSE06 these two charges are never the lowest together.", "HSE06": 1.45, "HISS": 1.9, "TASK": 0.79, "r²SCAN": 0.76}, {"member": "in charge 0, 6.8 Å into the amorphous In₂O₃ from interface 2, amorphous In₂O₃ over amorphous HfO₂; in charge −1, 5.8 Å into the amorphous In₂O₃ from interface 2, amorphous In₂O₃ over amorphous HfO₂ (started beside O194)", "note": "In HSE06 these two charges are never the lowest together. A cell of twice the area moves HSE06's energy of charge 0 by -0.19 eV, so the values aren't converged to better than that. In a cell of twice the area, charge 0 relaxed to other bonds, which is part of its change there.", "HSE06": 1.77, "HISS": 2.43, "TASK": 0.79, "r²SCAN": 1.04}], "agreement": {"margin": 0.05, "HISS against HSE06": {"on_each_member's_sign": {"agree": 3, "disagree": 0}, "on_each_pair's_order": {"agree": 3, "disagree": 0}, "mean_difference": 0.47, "mean_absolute_difference_as_percent_of_the_mean_size": 31.1, "mean_absolute_difference_in_changes_between_members_as_percent_of_their_mean_size": 78.3}, "TASK against HSE06": {"on_each_member's_sign": {"agree": 3, "disagree": 0}, "on_each_pair's_order": {"agree": 0, "disagree": 2, "too_close_to_tell": 1}, "mean_difference": -0.697, "mean_absolute_difference_as_percent_of_the_mean_size": 46.1, "mean_absolute_difference_in_changes_between_members_as_percent_of_their_mean_size": 115.2}, "r²SCAN against HSE06": {"on_each_member's_sign": {"agree": 3, "disagree": 0}, "on_each_pair's_order": {"agree": 2, "disagree": 0, "too_close_to_tell": 1}, "mean_difference": -0.657, "mean_absolute_difference_as_percent_of_the_mean_size": 43.5, "mean_absolute_difference_in_changes_between_members_as_percent_of_their_mean_size": 39.1}}}, {"quantity": "the formation energy of charge −1, in eV, with atoms exchanged with their elements and the Fermi level at the valence edge of amorphous In₂O₃", "methods_and_checks": ["Plane-wave PAW DFT, with waves that fade out about a cutoff of 510 eV and end at 561, the one k-point (¼, ¼, ¼) and 0.01 eV of Gaussian smearing. The meta-GGA r²SCAN and the screened hybrid HSE06 each relaxed all the atoms, at a fixed lattice. Each cell is a periodic stack of 200 to 350 atoms or so, and a charge's images are corrected for in a model of layered dielectrics. Each charge has the lowest form that a search found near that site with the charge kept at the defect. Where a level lies outside the stack's gap, one of its charges is only metastable, and may lie several eV over a form that gives its carrier to the bands. A layer's band edges are calculated apart, in the same functional on a k-mesh, and lined up by the potential at its inner atoms. They are the bulk material's, and lack a thin layer's confinement, though a monolayer's are those of the lone sheet. A crystal's have r²SCAN's shift from spin–orbit coupling, which nothing else has, and a glass's lie in the tails of its bands. Against 10 measured levels of dangling bonds at Si and SiC under SiO₂, HSE06 was 0.58 eV off on average (28% of the gap). That failed our check, as it did no better between like cases than predicting no change. On Si its +1/0 levels were on average 0.31 eV too low (28%), and its 0/−1 levels 0.13 eV too high (12%). On SiC those of a C adatom over a second-layer C, which may not be the measured centre, were 2.01 eV too high (62%). Against 46 measured levels of main-group defects in bulk crystals, placed in the middle of such stacks' channels, HSE06 gave a value for 43, and was 0.13 eV off on average (7% of the gap). That missed our marks, but beat predicting no change between like cases. Against 24 measured levels of transition metals placed likewise, HSE06 was 0.18 eV off on average (13% of the gap). That passed our check. Against 9 measured levels in insulators, which are less surely assigned, HSE06 gave a value for 7, and was 0.54 eV off on average (8% of the insulator's calculated gap), mostly too low. That missed our marks, but beat predicting no change between like cases. Against 36 measured valence offsets at insulators, HSE06 was 0.73 eV off on average (36% of their size), mostly too low. That missed our marks, but beat predicting no change between like cases. HSE06's isotropic hyperfine couplings were a median of 22% from 9 measured ones. That missed our marks, but beat predicting no change between like cases."], "members": [{"member": "5.3 Å into the amorphous HfO₂ from interface 2, amorphous In₂O₃ over amorphous HfO₂ (started beside O187)", "HSE06": 3.78, "HISS": 4.16, "r²SCAN": 3.1}, {"member": "3.2 Å into the amorphous HfO₂ from interface 2, amorphous In₂O₃ over amorphous HfO₂ (started beside O192)", "note": "In charge −1 the atoms ended in different forms in HSE06 and r²SCAN, so part of their difference is one of structure. In a cell of twice the area, charge −1 relaxed to other bonds, which is part of its change there.", "HSE06": 4.1, "HISS": 4.51, "r²SCAN": 3.45}, {"member": "0.6 Å into the amorphous HfO₂ from interface 2, amorphous In₂O₃ over amorphous HfO₂ (started beside O81)", "note": "In HSE06's charge +1 the atoms that have moved or rebonded reach nearly or right across the cell, so that form may need its own periodic images. ", "HSE06": 4.27, "HISS": 4.92, "r²SCAN": 3.41}, {"member": "1.8 Å into the amorphous In₂O₃ from interface 2, amorphous In₂O₃ over amorphous HfO₂ (started beside O182)", "HSE06": 4.03, "HISS": 4.57, "r²SCAN": 3.23}, {"member": "1.8 Å into the amorphous In₂O₃ from interface 2, amorphous In₂O₃ over amorphous HfO₂ (started beside O63)", "HSE06": 4.01, "HISS": 4.54, "r²SCAN": 3.2}, {"member": "2.4 Å into the amorphous In₂O₃ from interface 2, amorphous In₂O₃ over amorphous HfO₂ (started beside O189)", "HSE06": 3.86, "HISS": 4.45, "r²SCAN": 3.02}, {"member": "4.5 Å into the amorphous In₂O₃ from interface 2, amorphous In₂O₃ over amorphous HfO₂ (started beside O53)", "note": "In charge −1 the atoms ended in different forms in HSE06 and r²SCAN, so part of their difference is one of structure. In HSE06's charge −1 the stack has rebonded well beyond the defect, and an atom over 5 Å away has moved by over 1 Å. Its energy and levels include that rearrangement. A cell of twice the area moves HSE06's energy of charge −1 by +0.18 eV, so the values aren't converged to better than that. In a cell of twice the area, charge −1 relaxed to other bonds, which is part of its change there.", "HSE06": 4.04, "HISS": 4.44, "r²SCAN": 3.25}, {"member": "5.8 Å into the amorphous In₂O₃ from interface 2, amorphous In₂O₃ over amorphous HfO₂ (started beside O194)", "note": "A cell of twice the area moves HSE06's energy of charge 0 by -0.19 eV, so the values aren't converged to better than that. In a cell of twice the area, charge 0 relaxed to other bonds, which is part of its change there.", "HSE06": 4.26, "HISS": 4.86, "r²SCAN": 3.47}], "agreement": {"margin": 0.05, "all methods": {"on_each_member's_sign": {"agree": 8, "disagree": 0}, "on_each_pair's_order": {"agree": 18, "disagree": 3, "too_close_to_tell": 7}}, "HISS against HSE06": {"on_each_member's_sign": {"agree": 8, "disagree": 0}, "on_each_pair's_order": {"agree": 21, "disagree": 1, "too_close_to_tell": 6}, "mean_difference": 0.513, "mean_absolute_difference_as_percent_of_the_mean_size": 12.7, "mean_absolute_difference_in_changes_between_members_as_percent_of_their_mean_size": 60.2}, "r²SCAN against HSE06": {"on_each_member's_sign": {"agree": 8, "disagree": 0}, "on_each_pair's_order": {"agree": 21, "disagree": 1, "too_close_to_tell": 6}, "mean_difference": -0.777, "mean_absolute_difference_as_percent_of_the_mean_size": 19.2, "mean_absolute_difference_in_changes_between_members_as_percent_of_their_mean_size": 41.0}}}]}